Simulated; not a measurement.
{"formula": "Li10AuN3", "space_group": "P-6m2", "property": "Mössbauer parameters", "of": {"nucleus": "197Au"}, "method": {"name": "r²SCAN", "program": "dft", "known_error": "Those of linear gold(I) were 11 to 38% too small, and those of square-planar gold(III) up to 1.9 mm/s off, most of all where the measured one is near zero."}, "notes": ["Spin–orbit coupling is left out, which can move the gradients at and beside Au. In our tests it moved some heavy elements' by next to nothing, and Bi's in Bi₂Se₃ by over half.", "The line was fitted to shifts from −1.47 to +2.45 mm/s, so one outside that range may be further off.", "The remaining notes are on the crystal's structure and ground state.", "With spin–orbit coupling a gap in r²SCAN is usually too narrow, so it needn't be nearer the real one than the gap without."], "caution": "The crystal's structure or ground state is in some doubt; see the notes after the results.", "structure": {"cell": {"a": 7.305, "c": 3.822}, "sites": [["Li", "1a", 0, 0, 0], ["Li", "3j", 0.1667, 0.8333, 0], ["Li", "3j", 0.5519, 0.4481, 0], ["Li", "3k", 0.8411, 0.1589, 0.5], ["Au", "1d", "1/3", "2/3", 0.5], ["N", "3j", 0.8422, 0.1578, 0]], "relaxed_in": "r²SCAN", "starting_structure": "a calculated one, made by putting other elements into a structure from the Materials Project or the Crystallography Open Database and relaxing it with the learned potential PET-OMat"}, "values": {"sites": {"Au": {"isomer_shift_mm_per_s": null, "quadrupole_splitting_mm_per_s": 0.23, "Vzz_1e21_V_per_m2": 2.16, "asymmetry": 0, "Vzz_axis": "along c"}}}, "ground_state": {"method": "r²SCAN", "program": "dft", "energy_above_hull_meV_per_atom": 8, "magnetic_order": "none"}, "notes_on_the_results": {"notes": ["The parameters are for atoms at rest. Velocities are for the γ ray of 77.3 keV. The splitting has the sign of eQVzz, for the ground level's tabulated quadrupole moment Q of +547 mb (Stone, IAEA, INDC(NDS)-0833, 2021).", "At Au the isomer shift comes out as +7.00 mm/s.", "By Löwdin's projections in the DFT code, Au's d orbitals hold 9.91 electrons, and dxy + dx²−y² − (dxz + dyz)/2 − dz² is +0.01, with z along the axis of Vzz. These counts move charge from anions to cations, so they compare only between sites with like neighbours, and to about 0.03 electron. A positive imbalance makes Vzz more positive, but uneven p orbitals, which aren't counted, often outweigh it.", "The isomer shift is against a source in Pt, from the density at the nucleus by a straight line that is fitted to the measured shifts of 12 sites. It misses those by nearly a fifth of their range, so the shift isn't given as a value.", "The remaining notes are on the crystal's structure and ground state.", "In r²SCAN, a gap as narrow as this crystal's is often half the real one, or less."]}, "run_times": {"this_property": ["r²SCAN single point with electric field gradients (14 atoms, 250 k-points): 17 s on 4 vCPUs (Intel Xeon).", "r²SCAN single point (14 atoms, 250 k-points): 10 s on 4 vCPUs (Intel Xeon).", "Together these used 1.8 vCPU-minutes."]}}